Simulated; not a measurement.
{"formula": "Zr3Sn2Se8", "space_group": "C2/m", "property": "point defect", "of": {"defect": "Sn on Se's site", "site": ["Se", "4i", 0.1093, 0, 0.3982]}, "method": {"name": "HSE06 supercell at one k-point, with the atoms held where r²SCAN+rVV10 left them after a search in PBEsol, and corrected for its size", "program": "VASP 6.6.1, with our DFT code for the band gap and the permittivities, and pydefect 0.10.1 for the correction"}, "notes": ["Charges from +4 to −2 were calculated, in a supercell of 52 atoms whose images lie 10.2 Å apart. There, at one mean-value k-point, away from Γ, VASP relaxed 25 defect structures with PBEsol, and then, with r²SCAN+rVV10, the best at each charge that the defect held. A relaxation stops, often at its first step in the second functional, once it is predicted to gain under 4 meV more in the first or 8 meV in the second, and that gain is counted. One that runs out of steps may have up to 50 meV left. The size correction (after Kumagai and Oba) uses a static permittivity of 35 to 97 by axis. Of three sites it is on the one that is lowest at a charge of −2, by 0.03 and 0.19 eV in PBEsol. Its other charges were started only there, and on another site its levels may differ.", "VASP then ran HSE06 on seven of the defect's structures and on the perfect cell, with the atoms held. Those are the states that were stable in r²SCAN or might become so, and the hybrid hasn't tested any other charge. The valence-band top is the perfect cell's highest level, moved by r²SCAN's step from its k-point to the true top, and the gap of 0.9 eV is HSE06's by our DFT code. These values leave out spin–orbit coupling, which hardly changes the ground state's gap."], "caution": "Some of these results are doubtful; see the notes after them.", "values": {"host_band_gap_eV": 0.9, "further_charges_may_be_stable": true}, "structure": {"cell": {"a": 14.494, "b": 7.68, "c": 6.749, "beta": 107.25}, "sites": [["Zr", "2a", 0, 0, 0], ["Zr", "4h", 0, 0.2623, 0.5], ["Sn", "4i", 0.2513, 0, 0.8341], ["Se", "4i", 0.1093, 0, 0.3982], ["Se", "4i", 0.3835, 0, 0.5614], ["Se", "8j", 0.1119, 0.2426, 0.9013]], "relaxed_in": "r²SCAN+rVV10", "starting_structure": "a calculated one from the Alexandria database"}, "ground_state": {"method": "r²SCAN+rVV10", "program": "our DFT code", "energy_above_hull_meV_per_atom": 82, "magnetic_order": "none"}, "notes_on_the_results": {"notes": ["As the Fermi level rises through the gap, the defect's charge goes from +4 to +3, then +2, then 0, then −2. (+4/+3) lies 0.20 eV above the valence-band top and 0.70 eV below the conduction-band bottom. (+3/+2) lies 0.41 eV above the valence-band top and 0.49 eV below the conduction-band bottom. (+2/0) lies 0.61 eV above the valence-band top and 0.29 eV below the conduction-band bottom. It takes more than one electron at once, but there the charge +1 lies 0.00 eV higher, so near that a negative U isn't shown. (0/−2) lies 0.63 eV above the valence-band top and 0.27 eV below the conduction-band bottom. It takes more than one electron at once, but there the charge −1 lies 0.03 eV higher, so near that a negative U isn't shown.", "Counting from the valence-band top, the study from r²SCAN+rVV10's energies, in the same gap, has (+4/+3) at 0.13 eV; (+3/+1) at 0.39 eV; (+1/0) at 0.47 eV; (0/−2) at 0.53 eV.", "At a charge of −2, it has 3 Zr at 2.78 to 2.94 Å, 1 Sn at 2.90 Å and 1 Se at 3.36 Å, where Se had 3 Zr at 2.68 to 2.77 Å and 1 Sn at 3.05 Å, and lies 0.5 Å off the site. At a charge of 0, with two unpaired electrons and 42% of the atoms' spin on one Sn, it has 1 Sn at 2.94 Å, 3 Zr at 2.99 to 3.16 Å and 1 Se at 3.19 Å, where Se had 3 Zr at 2.68 to 2.77 Å and 1 Sn at 3.05 Å, and lies 0.5 Å off the site. At a charge of +2, it has 2 Se at 2.73 to 2.90 Å, 2 Zr at 3.00 Å and 1 Sn at 3.11 Å, where Se had 3 Zr at 2.68 to 2.77 Å and 1 Sn at 3.05 Å (of which 1 Zr is now 3.94 Å away), and lies 1.0 Å off the site, and one Zr atom has moved 0.8 Å away from the defect's site. At a charge of +3, with one unpaired electron and 39% of the atoms' spin on one Sn, it has 3 Se at 2.80 to 3.10 Å, 1 Sn at 3.28 Å and 1 Zr at 3.39 Å, where Se had 3 Zr at 2.68 to 2.77 Å and 1 Sn at 3.05 Å (of which 2 Zr are now 3.44 to 4.82 Å away and 1 Sn is now 3.52 Å away), and lies 1.7 Å off the site. At a charge of +4, it has 3 Se at 2.78 to 2.89 Å, 1 Zr at 3.30 Å and 1 Sn at 3.37 Å, where Se had 3 Zr at 2.68 to 2.77 Å and 1 Sn at 3.05 Å (of which 2 Zr are now 3.42 to 4.47 Å away), and lies 1.3 Å off the site.", "That near the valence-band top, and at so high a charge, (+4/+3) may not lie in the gap at all, given the error of the correction for the cell's size. That near the conduction-band bottom, and at so high a charge, (0/−2) may not lie in the gap at all, given the error of the correction for the cell's size.", "No charge more positive than +4 was calculated, though it may reach one, so a level may be missing. Each charge's spin was chosen at a k-point that splits degenerate levels, and in PBEsol unless another came close there, so a higher one may be the true one. Only the nearest neighbours are listed, so longer bonds may be left out.", "In r²SCAN another spin lay about as low at a charge of 0. The hybrid wasn't run with that spin, so such a charge may be more stable than it seems here.", "The charge +3 is stable by only 0.10 eV, which is within this method's error, so it may not be stable at all.", "The remaining notes are on the crystal's structure and ground state.", "At its size, the gap in r²SCAN+rVV10 is typically 20 to 40% too narrow, by our tests, and can be under half the real one."], "on_the_method": {"known_error": "This sort of defect wasn't checked systematically, but donors' levels deeper than 0.1 eV were 0.3 eV from measured ones on average, and anion vacancies' 0.5 eV."}}, "run_times": {"this_property": ["Our DFT code, r²SCAN single point, 2 runs (13 atoms): 13 s (30 k-points) and 20 s (120 k-points) on 4 vCPUs (Intel Xeon).", "Our DFT code, r²SCAN single point with band energies, 2 runs (13 atoms, 72 k-points): 12 s (bands at 37 k-points) and 16 s (bands at 117 k-points) on 16 vCPUs (AMD EPYC).", "Our DFT code, r²SCAN single point with band energies, 2 runs (13 atoms): 17 s (60 k-points, bands at 4 k-points) and 19 s (72 k-points, bands at 17 k-points) on 4 vCPUs.", "Our DFT code, HSE06 single point with band energies (13 atoms, 48 k-points, bands at 3 k-points): 7.1 min on 16 vCPUs (Intel Xeon).", "Our DFT code, r²SCAN DFPT Γ-point phonons, permittivity and Born charges with their ground state (13 atoms, 72 k-points, 252-point k-mesh for the density and further k-points of its own for the field's response): 5.4 min on 16 vCPUs (Intel Xeon).", "pydefect, finite-size charge corrections, 34 runs: 2 to 3 s each on 4 vCPUs, summing to 73 s.", "Its runs, timed or not, include those on the perfect crystal, and the semilocal search for the defect's structures."]}}